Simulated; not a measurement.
{"formula": "K6RhF12", "space_group": "P-1", "property": "band gap", "method": {"name": "HSE06, without phonons or spin–orbit coupling", "program": "dft", "known_error": "In our one test on a magnet of a 4d or 5d metal HSE06's gap was about 2 eV wider than the measured one, and in 44 magnetic insulators of 3d metals it missed by 0.7 eV on average."}, "notes": ["An atomic sphere holds only a third to three quarters of a 4d or 5d ion's spin.", "Coordinates of k are in the reciprocal axes of the conventional cell.", "The remaining notes are on the crystal's structure and ground state.", "r²SCAN can choose the wrong magnetic order, or give one to a crystal that really has none."], "caution": "The crystal's structure or ground state is in some doubt; see the notes after the results.", "structure": {"cell": {"a": 7.182, "b": 7.206, "c": 7.213, "alpha": 101.11, "beta": 93.07, "gamma": 105.15}, "sites": [["K", "2i", 0.1198, 0.536, 0.2776], ["K", "2i", 0.2694, 0.1714, 0.6415], ["K", "2i", 0.4724, 0.7472, 0.8072], ["Rh", "1a", 0, 0, 0], ["F", "2i", 0.041, 0.2508, 0.9362], ["F", "2i", 0.1125, 0.1234, 0.2539], ["F", "2i", 0.2079, 0.4839, 0.5994], ["F", "2i", 0.2564, 0.9872, 0.9299], ["F", "2i", 0.4021, 0.8702, 0.4864], ["F", "2i", 0.446, 0.5724, 0.1036]], "relaxed_in": "r²SCAN", "starting_structure": "a calculated one from the Alexandria database"}, "values": {"band_gap_eV": 2.36, "gap_type": "direct", "valence_top_at": "zone-boundary point k = (0, 0.5, 0)", "conduction_bottom_at": "zone-boundary point k = (0, 0.5, 0)", "least_direct_gap_eV": 2.36, "sizes_of_the_largest_moments_within_atomic_spheres_μB": {"Rh": 0.62, "F": 0.48}}, "ground_state": {"method": "r²SCAN", "program": "dft", "energy_above_hull_meV_per_atom": 37, "band_gap_eV": 0.62, "magnetic_order": "ferromagnetic", "kind_of_order_is_decided_in_this_method": false}, "notes_on_the_results": {"notes": ["Both edges belong to the minority spin.", "The valence bands are as high at Γ, to within 0.01 eV.", "The remaining notes are on the crystal's structure and ground state.", "The crystal's relaxation moved far from the starting structure.", "The crystal's relaxation began in space group R-3 with 19 atoms in the primitive cell, and didn't keep that symmetry.", "The magnetic order is undecided, since the lowest states are too close to rank with confidence.", "The ground state leaves out spin–orbit coupling, which is strong on Rh, and can change or remove the moments, and with them the order and any gap."]}, "run_times": {"this_property": ["HSE06 single point with band energies (19 atoms, 3×3×3 k-mesh, bands at 9 k-points, spin-polarised): 2.0 min on 16 vCPUs (Intel Xeon)."]}}